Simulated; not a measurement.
{"formula": "Rb2CuBrCl3", "space_group": "Aea2", "property": "magnetic ground state among collinear orders", "method": {"name": "r²SCAN+rVV10", "program": "dft", "known_error": "On insulators without a U in our tests, it told rightly whether a magnet has a net moment or is an antiferromagnet in 124 of 135, missed measured ordered moments by 0.4 μB on average, and gave an order to 9 of 22 that really have none. Its competing phases and elements may have used any of our builds. Put on one zero, their energies agreed within 0.13 meV per atom in nine of ten, but about one magnetic run in fifty ended in another state."}, "notes": ["The moments are spins alone, and a site's is that within a sphere whose radius is about 0.4 of its atom's shortest bond.", "A label such as Cl1 counts that element's sites, in the structure's order.", "Without a U, the gap in r²SCAN+rVV10 of a compound with moments on an open d shell can be several times too narrow."], "caution": "Some of these results are doubtful; see the notes after them.", "values": {"magnetic_order": "antiferromagnetic", "kind_of_order_is_decided_in_this_method": false, "net_moment_μB_per_formula_unit": 0.0, "site_moments_μB": {"Cu": [0.57, -0.57], "Br": [0.09, -0.09], "Cl1": [0.09, -0.09], "Cl2": [0.08, -0.08]}, "list_of_orders": [{"order": "the ground state's order (spins opposed in none of the Cu–Cu pairs at 5.01 Å and all at 8.72 Å)", "energy_meV_per_magnetic_atom": -0.4}, {"order": "parallel spins", "energy_meV_per_magnetic_atom": 0}, {"order": "spins opposed in 1/4 of the Cu–Cu pairs at 5.01 Å and 3/4 at 8.72 Å", "energy_meV_per_magnetic_atom": 3.5}, {"order": "spins opposed in half of the Cu–Cu pairs at 5.01 Å and none at 8.72 Å", "energy_meV_per_magnetic_atom": 7.4}, {"order": "spins opposed in all of the Cu–Cu pairs at 5.01 Å and all at 8.72 Å", "energy_meV_per_magnetic_atom": 23}]}, "structure": {"cell": {"a": 7.079, "b": 7.079, "c": 15.933}, "sites": [["Rb", "4a", 0, 0, 0], ["Rb", "4a", 0, 0, 0.274], ["Cu", "4a", 0, 0, 0.6312], ["Br", "4a", 0, 0, 0.7904], ["Cl", "4a", 0, 0, 0.4833], ["Cl", "8b", 0.2263, 0.2263, 0.634]], "relaxed_in": "r²SCAN+rVV10", "starting_structure": "a calculated one from the Materials Project"}, "ground_state": {"method": "r²SCAN+rVV10", "program": "dft", "energy_above_hull_meV_per_atom": 2}, "notes_on_the_results": {"notes": ["By their coarse meshes of k-points, the list's energies can be several meV off.", "The magnetic order is undecided, since the lowest states are too close to rank with confidence. One of them has a net moment of 1.0 μB per formula unit, and the values are for another. Spins are parallel out to 7.08 Å, and opposed in all of the Cu–Cu pairs at 8.72 Å and in none at 10.01 Å. The spins form alternating (001) layers, 8.0 Å apart. The pairs that Cl bridges at over 140° are Cu–Cl–Cu at 5.01 Å (178°), all parallel.", "This is the lowest state found from ten collinear starts. The list's distances and energies, per Cu, are from rougher runs with fewer k-points, on the structure relaxed from parallel spins. With the full k-points, and relaxed only where that promised a gain, this state lies 0.4 meV per Cu below parallel spins. Relaxing this order promised next to no gain, so its structure is the one to which the parallel start relaxed. In the rougher runs, an opposed order at +3.5 meV per Cu has a gap in r²SCAN+rVV10 that is 0.15 eV wider than parallel spins'. The list leaves out further states, from +7.4 up."]}}